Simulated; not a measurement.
{"formula": "Ta2RhPt", "space_group": "I4/mmm", "property": "plasma frequency and Fermi velocity", "method": {"name": "r²SCAN", "program": "The DFT code and BoltzTraP2 26.3.1", "known_error": "In our tests on 28 metals, its plasma frequencies missed the measured ones by 13% in the median and were mostly too high, most of all in the magnets Fe and FeSn, at 1.7 and 2.6 times the measured."}, "notes": ["BoltzTraP2 interpolated the bands from 301 irreducible k-points. The sums over the Fermi surface are at 300 K, without spin–orbit coupling. The plasma frequency is Drude's, unscreened. All electrons are taken to have one mean free path λ, which isn't calculated. Correlations that make electrons heavier are left out."], "values": {"plasma_frequency_eV": 6.94, "rms_fermi_velocity_1e5_m_per_s": 6.75, "resistivity_times_mean_free_path_1e-16_ohm_m2": 7.38, "lowest_plasma_frequency_eV": 6.76, "highest_plasma_frequency_eV": 7.27, "resistivity_times_mean_free_path_along_best_axis_1e-16_ohm_m2": 7.33, "resistivity_times_mean_free_path_along_worst_axis_1e-16_ohm_m2": 7.41}, "structure": {"cell": {"a": 3.989, "c": 7.966}, "sites": [["Ta", "4d", 0, 0.5, 0.25], ["Rh", "2a", 0, 0, 0], ["Pt", "2b", 0, 0, 0.5]], "relaxed_in": "r²SCAN", "starting_structure": "a calculated one from the Alexandria database"}, "ground_state": {"method": "r²SCAN", "program": "dft", "energy_above_hull_meV_per_atom": 0, "magnetic_order": "none"}, "notes_on_the_results": {"notes": ["The plasma frequency is 6.76 eV in the ab plane and 7.27 along c, with a root mean square of 6.94. On their own k-mesh, these sums have 0.64 states per eV and atom at the Fermi level.", "The resistivity times λ is 7.41 × 10⁻¹⁶ Ω m² in the ab plane and 7.33 along c, with a harmonic mean of 7.38."]}, "run_times": {"this_property": ["r²SCAN single point with band energies, 3 runs (4 atoms, 800 k-points): from 9 s (bands at 105 k-points) to 14 s (bands at 320 k-points) on 4 vCPUs (AMD EPYC), summing to 36 s.", "BoltzTraP2, band interpolation and Boltzmann transport, 2 runs (4 atoms, 4 bands): 10 s (105 irreducible k-points) and 11 s (301 irreducible k-points) on 4 vCPUs (AMD EPYC).", "Together these used 3.8 vCPU-minutes."]}}